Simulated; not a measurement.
{"formula": "RuPd2Pt2", "space_group": "R-3m", "property": "plasma frequency and Fermi velocity", "method": {"name": "r²SCAN", "program": "The DFT code and BoltzTraP2 26.3.1", "known_error": "In our tests on 28 metals, its plasma frequencies missed the measured ones by 13% in the median and were mostly too high, most of all in the magnets Fe and FeSn, at 1.7 and 2.6 times the measured."}, "notes": ["BoltzTraP2 interpolated the bands from 6000 irreducible k-points. The sums over the Fermi surface are at 300 K, without spin–orbit coupling. The plasma frequency is Drude's, unscreened. All electrons are taken to have one mean free path λ, which isn't calculated. Correlations that make electrons heavier are left out."], "values": {"plasma_frequency_eV": 6.23, "rms_fermi_velocity_1e5_m_per_s": 3.86, "resistivity_times_mean_free_path_1e-16_ohm_m2": 5.72, "lowest_plasma_frequency_eV": 5.07, "highest_plasma_frequency_eV": 6.74, "resistivity_times_mean_free_path_along_best_axis_1e-16_ohm_m2": 4.86, "resistivity_times_mean_free_path_along_worst_axis_1e-16_ohm_m2": 8.83}, "structure": {"cell": {"a": 2.753, "c": 33.761}, "sites": [["Ru", "3a", 0, 0, 0], ["Pd", "6c", 0, 0, 0.1331], ["Pt", "6c", 0, 0, 0.3976]], "relaxed_in": "r²SCAN", "starting_structure": "a calculated one from the Alexandria database"}, "ground_state": {"method": "r²SCAN", "program": "dft", "energy_above_hull_meV_per_atom": 52, "magnetic_order": "none"}, "notes_on_the_results": {"notes": ["The plasma frequency is 6.74 eV in the ab plane and 5.07 along c, with a root mean square of 6.23. On their own k-mesh, these sums have 1.47 states per eV and atom at the Fermi level.", "The resistivity times λ is 4.86 × 10⁻¹⁶ Ω m² in the ab plane and 8.83 along c, with a harmonic mean of 5.72."]}, "run_times": {"this_property": ["r²SCAN single point with band energies, 6 runs (5 atoms, 675 k-points): from 15 s to 74 s (both of those: bands at 320 k-points) on 4 vCPUs, summing to 3.6 min.", "r²SCAN single point with band energies, 8 runs (5 atoms, 675 k-points): from 6 s (bands at 786 k-points) to 25 s (bands at 1,200 k-points) on 16 vCPUs, summing to 1.9 min.", "BoltzTraP2, band interpolation and Boltzmann transport, 4 runs (5 atoms, 13 bands): from 11 s (132 irreducible k-points) to 40 s (2,041 irreducible k-points) on 4 vCPUs (AMD EPYC), summing to 77 s.", "BoltzTraP2, band interpolation and Boltzmann transport (5 atoms, 13 bands, 6,000 irreducible k-points): 3.4 min on 32 vCPUs (AMD EPYC).", "Together these used 2.7 vCPU-hours."]}}